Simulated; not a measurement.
{"formula": "Fe2Ni3Al", "space_group": "Cmmm", "property": "orbital make-up of the electronic states", "method": {"name": "r²SCAN, with Löwdin's projections of the states", "program": "our DFT code", "known_error": "In our tests on 61 crystals, our DFT code and VASP agreed within 0.05 eV on a centre and 1 point on a share nine times in ten, but another choice of orbitals often changes a share by 10 to 60% of itself, and typically moves a centre by 0.1 eV, or by 0.3 for an early metal's d and 0.7 for a metal's p."}, "notes": ["Our DFT code projects the states on free atoms' orbitals, made orthogonal by Löwdin's method, and our own script averages over energy, so counts and shares are approximate.", "A shell's centre is the mean energy of the middle 80% of its filled states, over all its element's atoms, and its marks are the means around their 10% and 90% points. Its count includes its share of the bonds, so a formally empty shell has one too.", "Energies are from the Fermi level, and states are counted down to −12 eV, or −17 for Al 3p. A shell may have gaps between its marks, so its centre is a mean and needn't be a level. Weight in a distant band can pull a mark far out, and the centre too.", "Densities of states are of both spins, and are converged to about 5%, except beside narrow peaks and in dips. Those at the Fermi level are averaged over about 0.1 eV, so beside a steep edge they take in its tail.", "The rest of the states lies in shells that aren't named, such as most elements' outer s, or in no orbital, as between the atoms. Most metals' empty p shells aren't projected on, so their neighbours' counts and shares take in part of that weight.", "The remaining notes are on the crystal's structure and ground state.", "r²SCAN puts the magnetic metals Cr, Fe and Co too low in energy beside many of their compounds, so one that has been made can seem unstable, most of all where that element is among its competing phases.", "r²SCAN can give a metal moments that are too large, or that the real one lacks, and can choose the wrong order."], "values": {"filled_shells": {"Fe 3d": {"electrons_per_atom": 6.6, "centre_eV": -3.27, "lower_mark_eV": -5.1, "upper_mark_eV": -1.0}, "Ni 3d": {"electrons_per_atom": 8.8, "centre_eV": -2.52, "lower_mark_eV": -4.3, "upper_mark_eV": -1.3}, "Al 3p": {"electrons_per_atom": 2.6, "centre_eV": -4.5, "lower_mark_eV": -8.0, "upper_mark_eV": -1.2}}, "states_at_the_fermi_level_per_eV_per_atom": 0.51, "mean_states_per_eV_per_atom_in_ranges_from_the_fermi_level": {"−1.5 to 0 eV": 0.72, "−0.3 to 0 eV": 0.53, "0 to 0.3 eV": 0.53, "0 to 1.5 eV": 0.76}, "shares_at_the_fermi_level_percent": {"Fe 3d": 42, "Ni 3d": 35, "Al 3p": 7, "the rest": 16}, "states_at_the_fermi_level_per_eV_per_atom_of_its_element": {"Fe 3d": 0.64, "Ni 3d": 0.36, "Al 3p": 0.21}}, "structure": {"cell": {"a": 3.669, "b": 11.027, "c": 6.796}, "sites": [["Fe", "2a", 0, 0, 0], ["Fe", "2d", 0, 0, 0.5], ["Fe", "4i", 0, 0.3335, 0], ["Ni", "4l", 0, 0.5, 0.2516], ["Ni", "8n", 0, 0.1657, 0.2551], ["Al", "4j", 0, 0.3364, 0.5]], "relaxed_in": "r²SCAN", "starting_structure": "a calculated one from the Alexandria database"}, "ground_state": {"method": "r²SCAN", "program": "our DFT code", "energy_above_hull_meV_per_atom": 51, "magnetic_order": "ferromagnetic"}, "notes_on_the_results": {"notes": ["Within 1.5 eV of the Fermi level the density of states, per eV and atom and averaged over about 0.1 eV, is highest (2.14) at the lower end of that range. Within 1.5 eV of the Fermi level it is lowest (0.49) at +0.10 eV."]}, "run_times": {"this_property": ["Our DFT code, r²SCAN single point with density of states (12 atoms, 600 k-points, 3,610-point k-mesh for the density of states, spin-polarised): 84 s on 16 vCPUs (AMD EPYC)."]}}